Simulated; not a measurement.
{"formula": "ZrAl3", "space_group": "I4/mmm", "property": "relaxed structure and ground state", "method": {"name": "revPBE", "program": "dft", "in_general": "The crystal is relaxed with density functional theory in a plane-wave PAW code, using revPBE, a GGA functional, with spin. DFT starts from a learned potential's guess (PET-MAD or PET-OMat) where that lies near the starting structure, and from the starting structure too where the guess goes far. A few collinear magnetic orders are tried wherever a moment survives, and the relaxation keeps the starting symmetry unless such an order lowers it. All this is at 0 K, for perfectly ordered crystals, without zero-point energy, spin–orbit coupling, a Hubbard U or long-range dispersion forces."}, "values": {"volume_Å3_per_atom": 17.72, "density_g_per_cm3": 4.03, "formation_energy_eV_per_atom": -0.482, "band_gap_eV": 0.0, "magnetic_order": "none"}, "structure": {"cell": {"a": 4.035, "c": 17.411}, "sites": [["Zr", "4e", 0, 0, 0.119], ["Al", "4c", 0, 0.5, 0], ["Al", "4d", 0, 0.5, 0.25], ["Al", "4e", 0, 0, 0.3749]], "relaxed_in": "revPBE", "starting_structure": "a measured one from the Crystallography Open Database", "before_relaxation": {"space_group": "I4/mmm", "cell": {"a": 3.999, "c": 17.283}, "sites": [["Zr", "4e", 0, 0, 0.1189], ["Al", "4c", 0, 0.5, 0], ["Al", "4d", 0, 0.5, 0.25], ["Al", "4e", 0, 0, 0.375]]}}, "measured": ["Measured at an unlisted temperature: a = 3.999 Å and c = 17.283 Å (Ma et al., Acta Crystallographica B, 1992; COD 2100751). The relaxed volume is 2.6% larger. In the measured cell, the relaxed fractional coordinates put every atom within 0.01 Å of its measured place."], "notes_on_the_results": {"notes": ["Relaxed ZrAl₃: space group I4/mmm, 8 atoms in the primitive cell, 17.72 Å³ per atom, 4.03 g/cm³", "Neighbours: Zr has 12 Al (4 at 2.86, 4 at 2.89 and 4 at 3.05 Å) [cuboctahedron]. Al1 has 8 Al (4 at 2.85 and 4 at 2.97 Å) and 4 Zr at 2.89 Å [cuboctahedron]. Al2 has 8 Al (4 at 2.85 and 4 at 2.97 Å) and 4 Zr at 3.05 Å [cuboctahedron]. Al3 has 4 Zr at 2.86 Å and 8 Al at 2.97 Å [cuboctahedron].", "Formation energy: −0.482 eV per atom, from hcp Zr (space group P6_3/mmc) and fcc Al (space group Fm-3m).", "Magnetism: no moments survive from a start with parallel spins.", "Band gap (revPBE): none, so it is a metal. Its electrons could fill whole bands, but these overlap the next by at least 1.91 eV. The density of states at the Fermi level, averaged over about 0.1 eV, is 0.26 per eV per atom."]}, "run_times": {"this_calculation": ["revPBE single point, 4 runs (8 atoms): from 6 s (64 k-points, spin-polarised) to 9 s (576 k-points) on 4 vCPUs (Intel Xeon), summing to 27 s.", "revPBE relaxation (8 atoms, 243 k-points, 6 steps): 10 s on 4 vCPUs (Intel Xeon).", "revPBE single point with band energies (8 atoms, 400 k-points, bands at 157 k-points): 13 s on 4 vCPUs (Intel Xeon).", "Together these used 3.3 vCPU-minutes."]}}